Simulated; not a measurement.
{"material": "amorphous Al₀.₇P₀.₃O₁.₈ on GaN", "family": "amorphous insulators on GaN and silicon carbide", "design": {"channel": "GaN", "host": "Al", "guest": "P", "share": 0.3, "nitrogen": 0}, "what": "one cell of amorphous Al₀.₇P₀.₃O₁.₈", "formula": "Al28O72P12", "method": "Quenched from the melt with the learned potential PET-MAD, which also gave the vibrations, and relaxed with its cell in r²SCAN (our DFT code). The gap with vibrations is from one snapshot, so its difference from the gap at rest is noisy. A gap is at Γ. It passes over one filled level for every 20 anions, and up to as many empty ones that are spread over fewer than ten atoms. The optical permittivity is from r²SCAN in VASP.", "check_against_measurements": {"summary": "Barriers for holes were compared with 18 photoemission values from three groups, mostly of simple oxides on GaN. A change of insulator within one group's values was 0.63 eV off, against 1.03 eV for predicting no change, but among the metal oxides alone it was hardly better than predicting no change. Barriers for electrons failed the same check (1.6 eV off, no better than no change), and oxynitrides, the interface's own dipole and the other properties are unchecked.", "properties": {"barrier for holes": {"bar": "missed, with an error in a change of 0.63 eV, where 0.5 was allowed and predicting no change gives 1.03", "least_change_taken_as_resolved": "0.65 eV"}}, "failed": {"barrier for electrons": "an error in a change of 1.63 eV, against a bar of 0.50 and 1.60 for predicting no change"}}, "caveats": ["The hybrid's gaps of these glasses can miss those of real films by about 2 eV either way. Silica's is 9.9 eV against a measured 8.9 (Afanas'ev and Stesmans, 2000), and MgO's barriers on GaN are 2.3 eV for holes and 0.1 for electrons, against a measured 1.2 and 2.8 (Supardan and colleagues, 2019)."], "caution": "Some of these results are doubtful; see the notes after them.", "quench_ps": 13.8, "partly_crystallised": false, "density_g_cm3": 2.474, "optical_permittivity_zz": 2.277, "gap_ev": {"r2scan": 4.991, "hse06": 6.093, "dielectric_dependent_pbe0": 8.799, "dielectric_dependent_pbe0_with_vibrations": 8.452}, "cations": {"Al": {"anions_around": 4.357, "median_bond_angstrom": 1.795}, "P": {"anions_around": 4.0, "median_bond_angstrom": 1.529}}, "largest_force_left_ev_angstrom": 0.045, "structure_from_learned_potential": {"lattice_angstrom": [[11.556, 0.0, 0.0], [0.0, 11.556, 0.0], [0.0, 0.0, 11.556]], "sites_fractional": [["O", 0.956, 0.9419, 0.7137], ["O", 0.6052, 0.6246, 0.0535], ["O", 0.049, 0.3297, 0.6593], ["Al", 0.6555, 0.2626, 0.1108], ["Al", 0.9155, 0.1689, 0.4656], ["O", 0.1806, 0.5872, 0.9471], ["O", 0.0525, 0.7997, 0.1337], ["Al", 0.314, 0.6709, 0.9582], ["Al", 0.067, 0.2787, 0.2739], ["O", 0.2088, 0.3349, 0.3542], ["Al", 0.8438, 0.1974, 0.9043], ["O", 0.3824, 0.6207, 0.1023], ["O", 0.6543, 0.7528, 0.8843], ["Al", 0.0987, 0.3413, 0.5064], ["Al", 0.8087, 0.9331, 0.3175], ["Al", 0.8375, 0.0376, 0.6838], ["P", 0.3756, 0.0222, 0.5392], ["O", 0.8109, 0.5059, 0.1504], ["Al", 0.3173, 0.2915, 0.4604], ["O", 0.2941, 0.3834, 0.7977], ["O", 0.0777, 0.8816, 0.4451], ["O", 0.5298, 0.5623, 0.4719], ["P", 0.5498, 0.6263, 0.353], ["Al", 0.3273, 0.674, 0.2376], ["O", 0.9933, 0.1862, 0.1722], ["O", 0.864, 0.8155, 0.4485], ["O", 0.2645, 0.1725, 0.7919], ["Al", 0.1787, 0.4039, 0.7047], ["O", 0.1687, 0.2946, 0.9407], ["O", 0.3842, 0.2615, 0.9521], ["O", 0.7747, 0.5719, 0.9038], ["O", 0.3538, 0.1452, 0.4923], ["O", 0.8205, 0.5436, 0.4125], ["O", 0.5552, 0.536, 0.2581], ["O", 0.8297, 0.3131, 0.8158], ["P", 0.6404, 0.0227, 0.4948], ["Al", 0.056, 0.2659, 0.0394], ["O", 0.8351, 0.7419, 0.7799], ["O", 0.4594, 0.6688, 0.9003], ["O", 0.2682, 0.8086, 0.0136], ["O", 0.8299, 0.7514, 0.006], ["Al", 0.9914, 0.0182, 0.8681], ["O", 0.1431, 0.3376, 0.1518], ["O", 0.3315, 0.0014, 0.6596], ["O", 0.6462, 0.1517, 0.4658], ["O", 0.175, 0.0178, 0.0795], ["P", 0.2794, 0.2755, 0.8737], ["Al", 0.0945, 0.6817, 0.2289], ["O", 0.1998, 0.0267, 0.2934], ["O", 0.0574, 0.7239, 0.8268], ["P", 0.5291, 0.4224, 0.488], ["O", 0.7402, 0.2286, 0.2393], ["O", 0.0092, 0.6891, 0.3677], ["O", 0.0493, 0.2212, 0.4242], ["O", 0.6671, 0.9468, 0.3907], ["Al", 0.8492, 0.1378, 0.1651], ["Al", 0.3893, 0.9086, 0.0229], ["O", 0.0098, 0.5759, 0.154], ["Al", 0.2794, 0.0215, 0.8077], ["O", 0.3676, 0.9679, 0.1631], ["O", 0.4435, 0.7019, 0.3326], ["P", 0.5552, 0.72, 0.9714], ["O", 0.388, 0.9886, 0.9016], ["O", 0.9588, 0.3944, 0.2611], ["O", 0.1433, 0.9682, 0.8582], ["O", 0.9739, 0.9206, 0.9822], ["O", 0.9898, 0.1623, 0.9385], ["O", 0.3283, 0.9291, 0.4591], ["O", 0.8307, 0.0653, 0.8304], ["O", 0.9545, 0.3904, 0.0411], ["Al", 0.1259, 0.8857, 0.0106], ["Al", 0.7034, 0.262, 0.3793], ["Al", 0.402, 0.2503, 0.1012], ["P", 0.9944, 0.7815, 0.4647], ["O", 0.3825, 0.396, 0.1553], ["O", 0.6593, 0.6963, 0.3625], ["Al", 0.7179, 0.5163, 0.0339], ["P", 0.8758, 0.444, 0.4775], ["O", 0.884, 0.17, 0.6146], ["Al", 0.8976, 0.317, 0.6875], ["O", 0.5251, 0.3899, 0.6097], ["Al", 0.8131, 0.6876, 0.3501], ["O", 0.2168, 0.5676, 0.2511], ["O", 0.5196, 0.8253, 0.0404], ["O", 0.1237, 0.5411, 0.7353], ["Al", 0.9036, 0.8505, 0.1047], ["P", 0.2596, 0.0452, 0.1763], ["O", 0.8662, 0.0619, 0.3797], ["Al", 0.9692, 0.7912, 0.7246], ["O", 0.5126, 0.9998, 0.5391], ["O", 0.8318, 0.7914, 0.2399], ["O", 0.2365, 0.3613, 0.5683], ["O", 0.8363, 0.9859, 0.1701], ["O", 0.6133, 0.4083, 0.0651], ["O", 0.838, 0.4342, 0.6032], ["O", 0.2229, 0.776, 0.2811], ["P", 0.1572, 0.6349, 0.8231], ["O", 0.7174, 0.9944, 0.5988], ["O", 0.8418, 0.3135, 0.4325], ["O", 0.4255, 0.3812, 0.413], ["Al", 0.4912, 0.5042, 0.1235], ["Al", 0.2107, 0.8977, 0.369], ["Al", 0.2449, 0.4202, 0.2231], ["O", 0.2944, 0.172, 0.1733], ["O", 0.531, 0.1927, 0.1346], ["O", 0.2711, 0.6954, 0.7985], ["P", 0.7844, 0.704, 0.8938], ["O", 0.0059, 0.7331, 0.5866], ["O", 0.7725, 0.1969, 0.0369], ["O", 0.6341, 0.3868, 0.4148], ["O", 0.007, 0.4554, 0.4691], ["P", 0.9397, 0.4648, 0.1506]]}, "structure_after_r2scan": {"lattice_angstrom": [[11.74, 0.163, 0.121], [0.163, 11.293, -0.031], [0.121, -0.031, 11.544]], "sites_fractional": [["O", 0.9581, 0.9414, 0.7141], ["O", 0.6029, 0.6202, 0.0482], ["O", 0.0522, 0.3295, 0.6581], ["Al", 0.6551, 0.2555, 0.1134], ["Al", 0.9181, 0.1711, 0.466], ["O", 0.1884, 0.5842, 0.9421], ["O", 0.0527, 0.8029, 0.1347], ["Al", 0.3179, 0.6689, 0.9518], ["Al", 0.066, 0.2776, 0.2716], ["O", 0.2095, 0.3358, 0.3523], ["Al", 0.8477, 0.2013, 0.9082], ["O", 0.3846, 0.6165, 0.094], ["O", 0.657, 0.7512, 0.883], ["Al", 0.1019, 0.3425, 0.5025], ["Al", 0.8121, 0.9344, 0.3192], ["Al", 0.8375, 0.0392, 0.6863], ["P", 0.3777, 0.0159, 0.5393], ["O", 0.8094, 0.5108, 0.1535], ["Al", 0.3194, 0.2896, 0.455], ["O", 0.2966, 0.3816, 0.7934], ["O", 0.0754, 0.8835, 0.4508], ["O", 0.5079, 0.5683, 0.4664], ["P", 0.5403, 0.6277, 0.3472], ["Al", 0.3232, 0.6774, 0.2258], ["O", 0.9919, 0.1862, 0.1723], ["O", 0.8667, 0.8153, 0.448], ["O", 0.2602, 0.1699, 0.7898], ["Al", 0.1812, 0.3997, 0.7023], ["O", 0.1631, 0.3026, 0.9338], ["O", 0.3746, 0.2558, 0.9517], ["O", 0.7816, 0.5689, 0.9087], ["O", 0.3552, 0.1413, 0.4929], ["O", 0.8203, 0.5496, 0.4176], ["O", 0.5539, 0.5308, 0.2557], ["O", 0.8344, 0.3197, 0.8199], ["P", 0.6408, 0.0235, 0.5], ["Al", 0.0561, 0.2654, 0.0371], ["O", 0.8393, 0.7395, 0.7822], ["O", 0.4629, 0.6726, 0.8932], ["O", 0.2683, 0.8067, 0.0158], ["O", 0.8266, 0.7573, 0.0068], ["Al", 0.9932, 0.0168, 0.8657], ["O", 0.1441, 0.332, 0.149], ["O", 0.3349, 0.9943, 0.6603], ["O", 0.6406, 0.1555, 0.4715], ["O", 0.1773, 0.0231, 0.0834], ["P", 0.2753, 0.2749, 0.8713], ["Al", 0.0945, 0.6825, 0.2281], ["O", 0.1975, 0.0301, 0.2985], ["O", 0.0613, 0.725, 0.8278], ["P", 0.518, 0.427, 0.4919], ["O", 0.7324, 0.2308, 0.2456], ["O", 0.0214, 0.6861, 0.3699], ["O", 0.0492, 0.2218, 0.4219], ["O", 0.6736, 0.9464, 0.3956], ["Al", 0.8506, 0.1411, 0.1731], ["Al", 0.3866, 0.9064, 0.0235], ["O", 0.0068, 0.5805, 0.1528], ["Al", 0.2786, 0.0161, 0.8075], ["O", 0.3636, 0.9593, 0.1674], ["O", 0.4384, 0.7073, 0.317], ["P", 0.5556, 0.7194, 0.9671], ["O", 0.3842, 0.9877, 0.9029], ["O", 0.959, 0.398, 0.2615], ["O", 0.1447, 0.9659, 0.86], ["O", 0.9758, 0.9221, 0.9828], ["O", 0.9926, 0.1638, 0.9355], ["O", 0.3291, 0.9233, 0.4591], ["O", 0.8324, 0.0685, 0.8329], ["O", 0.9548, 0.3928, 0.0418], ["Al", 0.1259, 0.8893, 0.0131], ["Al", 0.7025, 0.2677, 0.3885], ["Al", 0.4056, 0.242, 0.0972], ["P", 0.9961, 0.7785, 0.4647], ["O", 0.3851, 0.3904, 0.1535], ["O", 0.6482, 0.6954, 0.3628], ["Al", 0.7196, 0.5118, 0.036], ["P", 0.8767, 0.4476, 0.4808], ["O", 0.8867, 0.1713, 0.6157], ["Al", 0.9035, 0.3196, 0.6912], ["O", 0.4976, 0.4024, 0.6142], ["Al", 0.7991, 0.6913, 0.3539], ["O", 0.2167, 0.5677, 0.2387], ["O", 0.519, 0.8266, 0.0382], ["O", 0.1317, 0.5435, 0.7298], ["Al", 0.9051, 0.8508, 0.1045], ["P", 0.2594, 0.0443, 0.1814], ["O", 0.865, 0.0682, 0.3777], ["Al", 0.971, 0.7871, 0.7255], ["O", 0.5139, 0.9935, 0.5383], ["O", 0.8313, 0.7885, 0.2419], ["O", 0.2368, 0.3603, 0.5638], ["O", 0.8383, 0.9868, 0.1728], ["O", 0.6163, 0.4033, 0.0655], ["O", 0.8416, 0.4386, 0.6078], ["O", 0.2194, 0.7785, 0.28], ["P", 0.1631, 0.6358, 0.8204], ["O", 0.7162, 0.9982, 0.6047], ["O", 0.8412, 0.3169, 0.434], ["O", 0.4323, 0.371, 0.4075], ["Al", 0.492, 0.4996, 0.1209], ["Al", 0.2085, 0.8976, 0.3749], ["Al", 0.2449, 0.4153, 0.2168], ["O", 0.3021, 0.1701, 0.1794], ["O", 0.5347, 0.1801, 0.12], ["O", 0.2734, 0.6991, 0.7954], ["P", 0.7865, 0.7037, 0.8963], ["O", 0.0034, 0.7277, 0.5864], ["O", 0.7796, 0.1991, 0.0433], ["O", 0.6348, 0.3951, 0.4362], ["O", 0.0054, 0.4569, 0.4688], ["P", 0.9378, 0.4697, 0.1515]]}, "notes_on_the_results": {"known_limit": "Against 12 measured cases on GaN and SiC, ten of this method's conduction edges were within about 0.8 eV, as often high as low. MgO's was about 3 eV too low, and that of an oxide of Al and Ti 1.5 eV too high. So a change in the barrier for electrons between insulators was no better than predicting none. "}, "run_times": ["r²SCAN and HSE06 on the channel's crystal in our DFT code (4 atoms): 11 s on 16 vCPUs (Intel Xeon).", "melt, quench and vibrations of the glass with PET-MAD, 6 runs (112 atoms): 2,508 to 2,716 s each on 4 vCPUs (AMD EPYC).", "r²SCAN relaxation of the glass in our DFT code, 6 runs (112 atoms): 93 to 296 s each on 16 vCPUs (AMD EPYC, Intel Xeon).", "levels of the glass in our DFT code, once with HSE06 and twice with dielectric-dependent PBE0, 6 runs (112 atoms): 156 to 320 s each on 16 vCPUs (AMD EPYC).", "melt and quench of the insulator on the channel with PET-MAD, 10 runs (300 atoms): 800 to 1,832 s each on 16 vCPUs (AMD EPYC, Intel Xeon).", "r²SCAN relaxation of the stack in our DFT code, 10 runs (390 atoms): 252 to 470 s each on 16 vCPUs (AMD EPYC, Intel Xeon)."]}